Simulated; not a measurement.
{"material": "amorphous Hf₄₃Al₃₅Si₂₂ oxide", "family": "amorphous high-κ oxides", "design": {"base": "Hf", "second": "Si", "second_percent": 22, "third": "Al", "third_percent": 35, "fourth": null, "fourth_percent": 0, "nitrogen": 0}, "nominal_atomic_percent": {"Al": 12.39, "Hf": 15.22, "O": 64.6, "Si": 7.79}, "method": "The learned potential PET-MAD-S 1.6 cooled 6 melts of about 98 atoms (starting temperature 4100 to 4500 K) at 91 to 99 K/ps, with its pressure corrected to DFT's, to 45% of their starting temperature, and then to 300 K in a few ps. r²SCAN+rVV10 then relaxed each glass's atoms and volume at 0 K. Springs kept the hot anions from pairing. So fast a quench leaves more disorder than a real glass has, and the composition may really crystallise or unmix. VASP then calculated the cells in r²SCAN+rVV10 at one k-point, without spin. A cell counts as relaxed if no force is over 0.15 eV/Å. A learned potential proposes how the ions follow a strain or a field, and directions in which it slides are pinned. That can leave one cell's modulus a fifth too high. The moduli are Voigt's averages, an upper bound. Neighbours are counted within 1.32 times the cation's usual distance to its three nearest anions, and their means are over the cations. The mean bond length averages each kind of bond's median. The formation energy is from the elements' crystals and molecules, whose runs had their own cutoff and k-meshes, with no correction. The electrons' responses are plain r²SCAN's. The spectrum is of independent electrons on a finer mesh, with the empty bands raised by HSE06's shift. Tauc's line is fitted where α is 30,000 to 200,000 per cm, and no gap is given where it ends well below the cells' lowest transitions. The index is at 633 nm, from ε∞ in a finite field, with that spectrum's dispersion.", "check_against_measurements": {"summary": "Against measurements on dense films and bulk glasses of oxides and oxynitrides, this method's mean error, and its root-mean-square error in a change, were: density 1% low and 5% (45 cases); Young's modulus 18% low and 21% (29 cases); index 1% high and 3% (34 cases); dielectric constant κ 3% low and 37% (76 cases); Tauc gap 13% low and 23% (31 cases, and 1 with no value). Over amorphous materials of all sorts, they were 1% high and 2% for 50 bond lengths, and 1% high and 13% for 53 coordination numbers. No formation energy or thermal conductivity was compared.", "properties": {"density": {"bar": "met", "least_change_taken_as_resolved": "12%"}, "Young's modulus": {"bar": "missed, with an error in a change of 21% (23% among films), against a bar of 11% and 64% for predicting no change", "least_change_taken_as_resolved": "26%"}, "refractive index": {"bar": "missed, with an error in a change of 4.1% among films, against a bar of 3.5% and 19% for predicting no change", "least_change_taken_as_resolved": "7%"}, "dielectric constant κ": {"bar": "missed, with an error in a change of 37% (45% among films), against a bar of 15% and 90% for predicting no change", "least_change_taken_as_resolved": "57%"}, "Tauc gap": {"bar": "missed, with an error in a change of 23%, against a bar of 9% and 39% for predicting no change", "least_change_taken_as_resolved": "26%"}, "mean bond length": {"bar": "missed, with an error in a change of 2.7% among films, against a bar of 2% and 22% for predicting no change", "least_change_taken_as_resolved": "4%"}, "mean coordination number": {"bar": "missed, with an error in a change of 13% (15% among films), against a bar of 10% and 69% for predicting no change", "least_change_taken_as_resolved": "17%"}}}, "density_g_per_cm3": {"mean": 5.956, "standard_error": 0.097, "cells": 6}, "youngs_modulus_gpa": {"mean": 123.929, "standard_error": 7.523, "cells": 6}, "refractive_index": {"mean": 1.839, "standard_error": 0.007, "cells": 4}, "static_dielectric_constant": {"mean": 11.429, "standard_error": 0.504, "cells": 4}, "tauc_gap_ev": {"mean": 5.826, "standard_error": 0.079, "cells": 4}, "mean_coordination": {"mean": 5.207, "standard_error": 0.066, "cells": 6}, "mean_bond_length_angstrom": {"mean": 1.94, "standard_error": 0.006, "cells": 6}, "formation_energy_ev_per_atom": {"mean": -3.357, "standard_error": 0.007, "cells": 6}, "reuss_lower_bound_on_youngs_modulus_gpa": 103.894, "neighbours": {"Al": {"O": {"number": 4.542, "median_distance_angstrom": 1.808}}, "Hf": {"O": {"number": 6.311, "median_distance_angstrom": 2.117}}, "O": {"Al": {"number": 0.861, "median_distance_angstrom": 1.808}, "Hf": {"number": 1.495, "median_distance_angstrom": 2.117}, "Si": {"number": 0.495, "median_distance_angstrom": 1.634}}, "Si": {"O": {"number": 4.087, "median_distance_angstrom": 1.634}}}, "spectrum": {"note": "Near and below the gap it includes the defect states that so fast a quench leaves.", "photon_energy_ev": [4.8, 5.3, 5.8, 6.3, 6.8, 7.3, 7.8, 8.3, 8.8], "epsilon_2": [0.0, 0.003, 0.037, 0.212, 0.742, 1.582, 2.466, 2.995, 3.205]}, "notes_on_the_results": {"remarks": ["HSE06's highest filled and lowest empty levels at Γ, which may be a defect's, lie 5.59, 5.67, 5.31, 5.36 eV apart in the cells. It puts the six levels on each side of the gap 1.17 eV further apart, on average, than r²SCAN does.", "Tauc's line is fitted to the cells' mean r²SCAN spectrum of independent electrons, raised by that much, where α is 30,000 to 200,000 cm⁻¹. α first reaches 10,000 cm⁻¹ at 5.95 eV and 100,000 cm⁻¹ at 6.80 eV.", "The cells' own indices are 1.855, 1.834, 1.844, 1.821, and those cells' mean density is 5.981 g/cm³."]}, "run_times": ["melt and quench on the learned potential PET-MAD-S 1.6 (with VASP's single points, to correct its pressure), 6 runs (96 to 99 atoms): 6,956 to 7,451 s each on 4 vCPUs (AMD EPYC).", "r²SCAN+rVV10 relaxation in VASP, 6 runs (96 to 99 atoms): 403 to 1,007 s each on 16 vCPUs (AMD EPYC).", "r²SCAN response to a field in VASP, 4 runs (96 to 99 atoms): 1,244 to 1,739 s each on 16 vCPUs (AMD EPYC).", "r²SCAN+rVV10 force constants in VASP, 4 runs (96 to 99 atoms): 448 to 1,195 s each on 16 vCPUs (AMD EPYC).", "r²SCAN+rVV10 elastic constants in VASP, 6 runs (96 to 99 atoms): 607 to 1,460 s each on 16 vCPUs (AMD EPYC, Intel Xeon).", "HSE06 levels in VASP, 4 runs (96 to 99 atoms): 187 to 217 s each on 16 vCPUs (AMD EPYC).", "r²SCAN optical spectrum in VASP, 4 runs (96 to 99 atoms): 655 to 872 s each on 16 vCPUs (AMD EPYC)."]}